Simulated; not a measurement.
{"formula": "Co2SnP", "space_group": "Pmmn", "property": "relaxed structure and formation energy", "method": {"name": "r²SCAN", "program": "dft", "known_error": "On compounds other than oxides and halides in our tests, it missed measured formation enthalpies by 0.06 eV per atom and volumes by 1.6% on average. Its competing phases and elements may have used any of our builds. Put on one zero, their energies agreed within 0.13 meV per atom in nine of ten, but about one magnetic run in fifty ended in another state."}, "notes": ["A learned potential took the relaxation's first steps, and DFT finished it. No distortion of lower symmetry was looked for, except any that an order of spins or orbitals brings, so the crystal may be unstable against one.", "The values with spin–orbit coupling rest on a further run, with no atom moved. All the others leave it out.", "The hull is built from a list of measured and predicted phases of these elements, in the same method. Most of those were relaxed by a learned potential and then loosely by DFT, which in a few left the potential's cell as it was.", "In our tests the cohesive energies of 22 transition metals missed by 0.4 eV per atom on average, and a compound carries its elements' errors in proportion.", "The states at the Fermi level are averaged over about 0.1 eV.", "Our list of phases has no other structure of this formula, so none was compared.", "r²SCAN puts the magnetic metals Cr, Fe and Co too low in energy beside many of their compounds, so one that has been made can seem unstable, most of all where that element is among its competing phases. In our tests, the formation energies of CoSb, Co₂P, Zr₂Co, HfCo₂, FeGe, FeSi and Cr₃Si lay about 0.1 to 0.2 eV per atom above measured ones, but those of Pt's alloys with Cr or Fe (CrPt₃, FePt, FePt₃ and Fe₃Pt) lay about as far below. r²SCAN puts grey tin, the reference for Sn, about 0.1 eV per atom too far below white tin, the metal (against the real difference in Mehl et al., arXiv:2010.07168). So a metal's formation energy can be about 0.1 eV too high for each Sn atom, as our fit to measured intermetallics also finds, with a wide scatter. That changes its energy above the hull only where elemental Sn is a competing phase."], "structure": {"origin_choice": 2, "cell": {"a": 3.513, "b": 5.218, "c": 6.012}, "sites": [["Co", "4e", 0.25, 0.008, 0.1803], ["Sn", "2a", 0.25, 0.25, 0.5773], ["P", "2b", 0.25, 0.75, 0.898]], "relaxed_in": "r²SCAN", "before_relaxation": {"source": "a calculated one from the Alexandria database", "space_group": "Pmmn", "origin_choice": 2, "cell": {"a": 3.535, "b": 5.278, "c": 6.059}, "sites": [["Co", "4e", 0.25, 0.008, 0.1802], ["Sn", "2a", 0.25, 0.25, 0.577], ["P", "2b", 0.25, 0.75, 0.8972]]}}, "values": {"formation_energy_eV_per_atom": -0.297, "energy_above_hull_meV_per_atom": 45, "cohesive_energy_eV_per_atom": 4.32, "band_gap_eV": 0.0, "states_at_fermi_level_per_eV_per_atom": 0.42, "unenhanced_sommerfeld_coefficient_mJ_per_K2_per_mol_of_atoms": 1.0, "density_g_per_cm3": 8.06, "volume_Å3_per_atom": 13.78, "magnetic_order": "none", "formation_energy_with_spin_orbit_eV_per_atom": -0.296, "band_gap_with_spin_orbit_eV": 0.0, "states_at_fermi_level_with_spin_orbit_per_eV_per_atom": 0.42, "dimensions_of_bonding": 3, "is_polar": false, "nearest_neighbours_Å": {"Co–P": 2.17, "Co–Sn": 2.65}, "neighbours": {"Co": "3 P (1 at 2.17 and 2 at 2.21 Å), 4 Co (1 at 2.53, 1 at 2.69 and 2 at 2.79 Å) and 3 Sn (2 at 2.65 and 1 at 2.70 Å)", "Sn": "6 Co (4 at 2.65 and 2 at 2.70 Å) and 4 Sn at 3.28 Å", "P": "6 Co (2 at 2.17 and 4 at 2.21 Å) [distorted PCo₆ trigonal prism]"}, "lowest_mixture_of_other_formulas": [{"formula": "Co2P", "space_group": "Fm-3m", "share_of_atoms": 0.75, "formation_energy_eV_per_atom": -0.455, "structure_is_by_analogy": true}, {"formula": "Sn", "share_of_atoms": 0.25}], "energy_above_that_mixture_meV_per_atom": 45}, "notes_on_the_results": {"notes": ["Through its 3 P, Co shares edges with 3 Co, and corners with 9 Co (Co–P–Co 77 to 155°). That count leaves out Sn.", "The formation energy is relative to ferromagnetic fcc Co (lower in r²SCAN than its usual form), grey Sn and black P (measured enthalpies usually start from red P or else from white P, which lies higher).", "The Co₂P in the mixture lies 50 meV per atom below a measured form, which is in space group Pnma (COD 9009202).", "The relaxed crystal is itself among the listed phases, one built by analogy with a form of Ni₂SnP.", "No lower state came from starting with parallel or opposed spins."]}, "run_times": {"relaxation_and_ground_state": ["The learned potential PET-OMat, first guess at the structure, which DFT may not use (8 atoms): 10 s on 4 vCPUs (AMD EPYC).", "r²SCAN single point, 9 runs (8 atoms): from 8 s (280 k-points, light settings) to 22 s (280 k-points, spin-polarised, light settings) on 4 vCPUs (AMD EPYC), summing to 2.3 min.", "r²SCAN single point, 2 runs (16 atoms, 140 k-points, spin-polarised, light settings): 7 to 11 s each on 16 vCPUs (AMD EPYC).", "r²SCAN relaxation (8 atoms, 324 k-points, 6 steps): 8 s on 16 vCPUs (AMD EPYC).", "r²SCAN single point with band energies (8 atoms, 400 k-points, bands at 345 k-points): 10 s on 16 vCPUs (AMD EPYC).", "r²SCAN single point with density of states (8 atoms, 250 k-points, 2,000-point k-mesh for the density of states): 7 s on 16 vCPUs (AMD EPYC).", "r²SCAN+SOC single point with density of states (8 atoms, 250 k-points, 2,000-point k-mesh for the density of states): 24 s on 16 vCPUs (AMD EPYC).", "Together these used 28 vCPU-minutes."]}}